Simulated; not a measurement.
{"formula": "TaMnIrZn", "space_group": "I-4m2", "property": "relaxed structure and formation energy", "method": {"name": "r²SCAN", "program": "dft", "known_error": "On magnetic metals in our tests, it missed measured formation enthalpies by 0.08 eV per atom and volumes by 2% on average. Its competing phases and elements may have used any of our builds. Put on one zero, their energies agreed within 0.13 meV per atom in nine of ten, but about one magnetic run in fifty ended in another state."}, "notes": ["A learned potential took the relaxation's first steps, and DFT finished it. No distortion of lower symmetry was looked for, except any that an order of spins or orbitals brings, so the crystal may be unstable against one.", "The values with spin–orbit coupling rest on a further run, with no atom moved and the spins started along c. All the others leave it out.", "The hull is built from a list of measured and predicted phases of these elements, in the same method. Most of those were relaxed by a learned potential and then loosely by DFT, which in a few left the potential's cell as it was.", "In our tests the cohesive energies of 22 transition metals missed by 0.4 eV per atom on average, and a compound carries its elements' errors in proportion.", "Our list of phases has no other structure of this formula, so none was compared.", "r²SCAN can give a metal moments that are too large, or that the real one lacks, and can choose the wrong order."], "caution": "Some of these results are doubtful; see the notes after them.", "structure": {"cell": {"a": 4.46, "c": 5.967}, "sites": [["Ta", "2a", 0, 0, 0], ["Mn", "2c", 0, 0.5, 0.25], ["Ir", "2d", 0, 0.5, 0.75], ["Zn", "2b", 0, 0, 0.5]], "relaxed_in": "r²SCAN", "before_relaxation": {"source": "a calculated one from the Open Quantum Materials Database", "space_group": "F-43m", "cell": {"a": 6.122}, "sites": [["Ta", "4a", 0, 0, 0], ["Mn", "4c", 0.25, 0.25, 0.25], ["Ir", "4d", 0.75, 0.75, 0.75], ["Zn", "4b", 0.5, 0.5, 0.5]]}}, "values": {"formation_energy_eV_per_atom": -0.352, "energy_above_hull_meV_per_atom": 61, "cohesive_energy_eV_per_atom": 5.3, "band_gap_eV": 0.0, "states_at_fermi_level_per_eV_per_atom": 0.1, "unenhanced_sommerfeld_coefficient_mJ_per_K2_per_mol_of_atoms": 0.24, "density_g_per_cm3": 13.81, "volume_Å3_per_atom": 14.83, "magnetic_order": "antiferromagnetic", "kind_of_order_is_decided_in_this_method": true, "net_moment_μB_per_formula_unit": 0.0, "formation_energy_with_spin_orbit_eV_per_atom": -0.357, "band_gap_with_spin_orbit_eV": 0.0, "states_at_fermi_level_with_spin_orbit_per_eV_per_atom": 0.11, "dimensions_of_bonding": 3, "is_polar": false, "nearest_neighbours_Å": {"Mn–Zn": 2.68, "Ta–Ir": 2.68, "Ta–Mn": 2.68}, "neighbours": {"Ta": "4 Mn at 2.68 Å, 4 Ir at 2.68 Å and 6 Zn (2 at 2.98 and 4 at 3.15 Å)", "Mn": "4 Ta at 2.68 Å, 4 Zn at 2.68 Å and 6 Ir (2 at 2.98 and 4 at 3.15 Å)", "Ir": "4 Ta at 2.68 Å, 4 Zn at 2.68 Å and 6 Mn (2 at 2.98 and 4 at 3.15 Å)", "Zn": "4 Mn at 2.68 Å, 4 Ir at 2.68 Å and 6 Ta (2 at 2.98 and 4 at 3.15 Å)"}, "lowest_mixture_of_other_formulas": [{"formula": "TaIrZn", "space_group": "Cmcm", "share_of_atoms": 0.5, "formation_energy_eV_per_atom": -0.508, "structure_is_from": "Alexandria"}, {"formula": "Mn3Ir", "space_group": "Pm-3m", "share_of_atoms": 0.222, "formation_energy_eV_per_atom": -0.363, "structure_is_by_analogy": true}, {"formula": "MnZn", "space_group": "Pm-3m", "share_of_atoms": 0.167, "formation_energy_eV_per_atom": -0.111, "structure_is_from": "the Materials Project"}, {"formula": "Ta3Ir", "space_group": "Pm-3n", "share_of_atoms": 0.111, "formation_energy_eV_per_atom": -0.542, "structure_is_by_analogy": true}], "energy_above_that_mixture_meV_per_atom": 61}, "notes_on_the_results": {"notes": ["The states at the Fermi level are averaged over about 0.1 eV. Its bands overlap so little that this average may be what gives it most of them, so they and the Sommerfeld coefficient are only rough.", "The crystal's relaxation began in space group F-43m with 4 atoms in the primitive cell, and didn't keep that symmetry.", "The formation energy is relative to bcc Ta, antiferromagnetic δ-Mn (lower in r²SCAN than its usual form), fcc Ir and hcp Zn.", "It has no gap, as the valence and conduction bands overlap, by at least 0.05 eV.", "With spin–orbit coupling it has no gap, as the valence and conduction bands overlap by at least 0.03 eV. Without it there is none, as they overlap by at least 0.05 eV. The two overlaps come from different k-points, so a change in them needn't all be the coupling's."]}, "run_times": {"relaxation_and_ground_state": ["The learned potential PET-OMat, first guess at the structure, which DFT may not use (4 atoms): 6 s on 4 vCPUs (AMD EPYC).", "r²SCAN single point (4 atoms, 6×6×6 k-mesh, spin-polarised): 17 s on 4 vCPUs (Intel Xeon).", "r²SCAN relaxation (4 atoms, 9×9×9 k-mesh, spin-polarised, 5 steps): 19 s on 4 vCPUs (Intel Xeon).", "r²SCAN relaxation, 3 runs (spin-polarised, 6 steps): from 15 s (16 atoms, 144 k-points) to 84 s (8 atoms, 2,048 k-points) on 16 vCPUs, summing to 1.9 min.", "r²SCAN single point, 7 runs (spin-polarised, light settings): from 9 s (4 atoms, 8×8×8 k-mesh) to 40 s (16 atoms, 128 k-points) on 4 vCPUs (Intel Xeon), summing to 2.2 min.", "r²SCAN single point, 2 runs (spin-polarised): 52 s (8 atoms, 2,048 k-points) and 53 s (16 atoms, 1,024 k-points) on 16 vCPUs (Intel Xeon).", "r²SCAN single point with band energies, 4 runs (16 atoms, 1,024 k-points, spin-polarised): from 34 s (bands at 18 k-points) to 5.0 min (bands at 303 k-points) on 16 vCPUs, summing to 8.3 min.", "r²SCAN single point with density of states (16 atoms, 75 k-points, 600-point k-mesh for the density of states, spin-polarised): 50 s on 16 vCPUs (Intel Xeon).", "r²SCAN+SOC single point with density of states (16 atoms, 75 k-points, 600-point k-mesh for the density of states): 2.1 min on 16 vCPUs (AMD EPYC).", "r²SCAN+SOC single point with band energies (16 atoms, 75 k-points, bands at 11 k-points): 16 s on 16 vCPUs (AMD EPYC).", "Together these used 4.2 vCPU-hours."]}}